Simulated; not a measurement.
{"series": "Crystals of Be4 with 1 ligand bound by 1 O to 4 metal atoms, 6 ligands bound by 2 O to 2 metal atoms", "what_changes": "the ligands, or the crystal's form", "about": "These values are gathered from the members' own records, and the series may have further members that aren't given here. A pair of members is compared in the methods that have both. The methods disagree on it if two put it in opposite orders, each by more than any stated margin, and it's otherwise too close to tell if one is within that margin. Signs are counted likewise. A percentage is null where the mean size is within the margin. Agreement between methods doesn't show that they're right.", "quantities": [{"quantity": "the static energy of sublimation, in kJ/mol", "methods_and_checks": ["Plane-wave PAW DFT in VASP 6.6.1, at 520 eV, without spin–orbit coupling. rev-vdW-DF2 relaxed the crystal, with its cell and in its starting symmetry unless a mode at Γ proved clearly unstable, and the free molecule. r²SCAN-D4, r²SCAN+rVV10 and, in all but the dearest crystals, PBE0-D4 are single points on those structures. The compound is taken to stay this crystal and to evaporate whole: melting, other crystal forms, the loss of a ligand and decomposition weren't calculated, so a value doesn't show that it can be sublimed. In a check against measurements, rev-vdW-DF2 met our marks for enthalpies and temperatures, but missed our mark for changes between like compounds. They're mostly halides, carbonyls, cyclopentadienyls and β-diketonates, with no amide or alkoxide. Some vibrations, single points and gases' shapes were redone after its first scores. On 69 measured crystals the enthalpy's mean error was 13% in rev-vdW-DF2, 13% in r²SCAN-D4, 19% in r²SCAN+rVV10 and 11% in PBE0-D4, with biases of +8%, +3%, +17% and +3%. Part of that is the measurements', as two of one compound differ by 13% on average, in the 39 that have several. In rev-vdW-DF2 the change between 92 like pairs was off by 14 kJ/mol (81% of its mean size), with the right sign in 40 of the 53 changes of 10 kJ/mol or more. On 29, the kelvins at which a measured pressure is reached were off by 8%, 12%, 8% and 12%, in that order of methods, and the pressures by a mean 1.0, 1.6, 1.0 and 1.7 powers of ten. For the 16 metal-organics, hypothetical packings included, log10 of the calculated pressure over the measured one averaged +1.2, +1.9, +0.1 and +2.4, and 9 M(acac)3's entropies of sublimation were 12 to 20% too high, which r²SCAN+rVV10's high enthalpies offset. Hypothetical packings were off by 24% in 25 enthalpies and 15% in 6 temperatures, in rev-vdW-DF2. The worst temperature, ZrBr4's, was off by -44%."], "members": [{"member": "Be4(NO3)6O (NO3 is O=[N+]([O-])[O-]) in P3, COD 1526857", "rev-vdW-DF2": 118.6, "r²SCAN-D4": 119.1, "r²SCAN+rVV10": 141.0, "PBE0-D4": 106.4}, {"member": "Be4(NO3)6O (NO3 is O=[N+]([O-])[O-]) in Pa-3, COD 2006315", "rev-vdW-DF2": 124.2, "r²SCAN-D4": 125.2, "r²SCAN+rVV10": 149.1}], "agreement": {"margin": 2.0, "all methods": {"on_each_member's_sign": {"agree": 2, "disagree": 0}, "on_each_pair's_order": {"agree": 1, "disagree": 0}}, "r²SCAN-D4 against rev-vdW-DF2": {"on_each_member's_sign": {"agree": 2, "disagree": 0}, "on_each_pair's_order": {"agree": 1, "disagree": 0}, "mean_difference": 0.75, "mean_absolute_difference_as_percent_of_the_mean_size": 0.6, "mean_absolute_difference_in_changes_between_members_as_percent_of_their_mean_size": 8.9}, "r²SCAN+rVV10 against rev-vdW-DF2": {"on_each_member's_sign": {"agree": 2, "disagree": 0}, "on_each_pair's_order": {"agree": 1, "disagree": 0}, "mean_difference": 23.6, "mean_absolute_difference_as_percent_of_the_mean_size": 19.5, "mean_absolute_difference_in_changes_between_members_as_percent_of_their_mean_size": 44.6}}}, {"quantity": "the temperature at which the crystal's vapour pressure is 133 Pa, in K", "methods_and_checks": ["Plane-wave PAW DFT in VASP 6.6.1, at 520 eV, without spin–orbit coupling. rev-vdW-DF2 relaxed the crystal, with its cell and in its starting symmetry unless a mode at Γ proved clearly unstable, and the free molecule. r²SCAN-D4, r²SCAN+rVV10 and, in all but the dearest crystals, PBE0-D4 are single points on those structures. The compound is taken to stay this crystal and to evaporate whole: melting, other crystal forms, the loss of a ligand and decomposition weren't calculated, so a value doesn't show that it can be sublimed. Every method shares rev-vdW-DF2's harmonic vibrations. The crystal has no thermal expansion or disorder, which overstates the entropy of sublimation and the pressure. The gas is ideal, with one conformer and any mirror image. Above its melting point the real pressure is the liquid's, which is lower. In a check against measurements, rev-vdW-DF2 met our marks for enthalpies and temperatures, but missed our mark for changes between like compounds. They're mostly halides, carbonyls, cyclopentadienyls and β-diketonates, with no amide or alkoxide. Some vibrations, single points and gases' shapes were redone after its first scores. On 69 measured crystals the enthalpy's mean error was 13% in rev-vdW-DF2, 13% in r²SCAN-D4, 19% in r²SCAN+rVV10 and 11% in PBE0-D4, with biases of +8%, +3%, +17% and +3%. Part of that is the measurements', as two of one compound differ by 13% on average, in the 39 that have several. In rev-vdW-DF2 the change between 92 like pairs was off by 14 kJ/mol (81% of its mean size), with the right sign in 40 of the 53 changes of 10 kJ/mol or more. On 29, the kelvins at which a measured pressure is reached were off by 8%, 12%, 8% and 12%, in that order of methods, and the pressures by a mean 1.0, 1.6, 1.0 and 1.7 powers of ten. For the 16 metal-organics, hypothetical packings included, log10 of the calculated pressure over the measured one averaged +1.2, +1.9, +0.1 and +2.4, and 9 M(acac)3's entropies of sublimation were 12 to 20% too high, which r²SCAN+rVV10's high enthalpies offset. Hypothetical packings were off by 24% in 25 enthalpies and 15% in 6 temperatures, in rev-vdW-DF2. The worst temperature, ZrBr4's, was off by -44%."], "members": [{"member": "Be4(NO3)6O (NO3 is O=[N+]([O-])[O-]) in P3, COD 1526857", "rev-vdW-DF2": 386.0, "r²SCAN-D4": 387.0, "r²SCAN+rVV10": 463.0, "PBE0-D4": 344.0}, {"member": "Be4(NO3)6O (NO3 is O=[N+]([O-])[O-]) in Pa-3, COD 2006315", "rev-vdW-DF2": 404.0, "r²SCAN-D4": 407.0, "r²SCAN+rVV10": 490.0}], "agreement": {"margin": 5.0, "all methods": {"on_each_member's_sign": {"agree": 2, "disagree": 0}, "on_each_pair's_order": {"agree": 1, "disagree": 0}}, "r²SCAN-D4 against rev-vdW-DF2": {"on_each_member's_sign": {"agree": 2, "disagree": 0}, "on_each_pair's_order": {"agree": 1, "disagree": 0}, "mean_difference": 2.0, "mean_absolute_difference_as_percent_of_the_mean_size": 0.5, "mean_absolute_difference_in_changes_between_members_as_percent_of_their_mean_size": 11.1}, "r²SCAN+rVV10 against rev-vdW-DF2": {"on_each_member's_sign": {"agree": 2, "disagree": 0}, "on_each_pair's_order": {"agree": 1, "disagree": 0}, "mean_difference": 81.5, "mean_absolute_difference_as_percent_of_the_mean_size": 20.6, "mean_absolute_difference_in_changes_between_members_as_percent_of_their_mean_size": 50.0}}}]}